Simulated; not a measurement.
{"formula": "PtZn2", "space_group": "Immm", "property": "optical response and colour of a metal", "method": {"name": "r²SCAN", "program": "dft", "known_error": "In our tests on 21 metals, its reflectance near 633 nm missed the measured one by 4 percentage points in the median, but by 19 to 28 in copper, TiN and AuAl₂, and in an earlier test by 38 in VN."}, "notes": ["The spectrum is that of independent particles, without local fields or spin–orbit coupling. The free electrons' damping isn't calculated, but taken as 0.1 eV. The transitions between bands are smeared by 0.1 eV, and their lifetimes, which would smooth peaks and dips, are left out.", "The lowest plasmon is taken as the first energy at which ε₁ rises through zero with an ε₂ under 2, or under 5 if that zero is sharp. The strongest peak of energy loss can lie far higher. Over 8 eV ε₁ often grazes zero, so the plasmon can be many eV wide, and another zero could have counted. Its energy hasn't been tested against measurement."], "caution": "The crystal's structure or ground state is in some doubt; see the notes after the results.", "values": {"unscreened_plasma_energy_of_free_electrons_eV": 8.0, "least_unscreened_plasma_energy_over_polarisations_eV": 6.53, "polarisation_of_plasmon_and_onset": "along c", "lowest_plasmon_eV": 15.58, "interband_onset_eV": null, "reflectance_percent": {"450 nm": 45, "550 nm": 61, "633 nm": 65, "650 nm": 66}, "permittivity_at_633_nm": {"ε1": -9.5, "ε2": 9.9}, "interband_ε2": {"0.5 eV": 13, "0.75 eV": 8.5, "1 eV": 8.4, "1.25 eV": 13, "1.5 eV": 16, "2 eV": 8.8, "3 eV": 9.5, "5 eV": 7.5}, "plasmonic_quality_−ε1/ε2_at_633_nm": 0.96, "colour_CIELAB": {"L*": 82, "a*": 0, "b*": 14, "C*": 14}, "sunlight_absorbed_by_an_opaque_piece_percent": 31, "daylight_through_a_10_nm_film_percent": 37, "width_of_hyperbolic_range_eV": 0.0, "absorption_of_a_small_sphere_in_water_um2_per_um3": {"400 to 700 nm": 22, "700 to 1350 nm": 5.4}, "mean_interband_ε2_from_800_to_2500_nm": 12}, "structure": {"cell": {"a": 2.803, "b": 3.719, "c": 8.11}, "sites": [["Pt", "2a", 0, 0, 0], ["Zn", "4i", 0, 0, 0.3353]], "relaxed_in": "r²SCAN", "starting_structure": "a calculated one from the Alexandria database"}, "ground_state": {"method": "r²SCAN", "program": "dft", "energy_above_hull_meV_per_atom": 33, "magnetic_order": "none"}, "notes_on_the_results": {"notes": ["A reflectance is a flat surface's at normal incidence, and the colour is that of its mirror reflection in daylight. They and ε are means over polarisations. The film is free-standing, and the sunlight is AM1.5G. The sphere is far smaller than the wavelength, and a value for a range is a mean over photon energy.", "The crystal is so anisotropic that the film is calculated from the whole tensor of ε, and not from its mean. The film's value is the daylight that passes through flat grains which are much wider than the wavelength, averaged over all their orientations, for unpolarised light that falls face on. A single crystal 10 nm thick would pass 31 to 42%, depending on its orientation. A film whose grains are far smaller than its thickness would pass 36%, by Bruggeman's effective medium. We haven't tested either model of the grains against a measured film, and grains of a size between them can give a value outside both.", "The free electrons' plasma energy is 8.00 eV (6.5 along a, 8.5 along b and 8.8 along c). The plasmon is given for light polarised along c, where the crystal conducts best. That polarisation's ε₁ first rises through zero at 2.72 eV, but with an ε₂ of 6.4 that is too damped to count as a plasmon. The lowest zero that is sharp, or has little loss, is the plasmon at 15.58 eV.", "Up to 8 eV, the mean ε₂ of the transitions between bands has local peaks of 18 at 1.4 eV and 11 at 3.6 eV. For light polarised along c, the ε₂ of the transitions between bands is already over 1 at 0.3 eV, the lowest energy that is looked at, so no onset is given. A clear window, in which it stays under 1 just above the plasmon, is looked for only where the plasmon lies under 5 eV.", "At 633 nm, by axis, ε is 3.9 + 10i along a, −19 + 13i along b and −13 + 6.9i along c. Depending on the polarisation, it reflects 37% along a, 79% along b and 79% along c, a contrast of 42 points.", "The absorption of a small sphere of it in water has no strong, clear peak between 0.5 and 5 eV, but rises to 66 μm² per μm³ by 5 eV. The sphere's plasmon needs ε₁ near −3.5 and a small ε₂.", "From 1.67 eV to 4.61 eV, ε₁ is negative for one polarisation and positive for another. But to count as hyperbolic it has to be larger in size than ε₂ in both, and no such range is 0.05 eV wide. Within that stretch it comes nearest at 2.20 eV, where ε is 6.4 + 12i along a, −13 + 9.0i along b and −8.2 + 5.3i along c.", "The remaining notes are on the crystal's structure and ground state.", "The crystal lies 33 meV per atom above another structure of this formula, one from Alexandria in space group Cmcm."]}, "run_times": {"this_property": ["r²SCAN single point with independent-particle optics (3 atoms, 1,536 k-points, 768-point k-mesh for the optics, 41 bands, k·p interpolation between the k-points): 52 s on 4 vCPUs (Intel Xeon)."]}}